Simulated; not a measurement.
{"formula": "Cd2GeO4", "space_group": "Pnma", "property": "relaxed structure and ground state", "method": {"name": "vdW-DF3-opt2", "program": "VASP 6.6.1", "in_general": "The crystal is relaxed with density functional theory in VASP, a plane-wave PAW code, using vdW-DF3-opt2, a nonlocal van der Waals functional, with spin. DFT starts from a learned potential's guess (PET-MAD or PET-OMat) where that lies near the starting structure, and from the starting structure too where the guess goes far. A few collinear magnetic orders are tried wherever a moment survives, and the relaxation keeps the starting symmetry unless such an order lowers it. All this is at 0 K, for perfectly ordered crystals, without zero-point energy, spin–orbit coupling or a Hubbard U. VASP gives the energies, forces and stresses, and our own optimiser moves the atoms and the cell, with the stress corrected for the finite cutoff."}, "structure": {"cell": {"a": 11.208, "b": 6.609, "c": 5.243}, "sites": [["Cd", "4a", 0, 0, 0], ["Cd", "4c", 0.2193, 0.25, 0.4878], ["Ge", "4c", 0.4013, 0.25, 0.9336], ["O", "4c", 0.0477, 0.25, 0.7113], ["O", "4c", 0.4032, 0.25, 0.2687], ["O", "8d", 0.1656, 0.538, 0.2775]], "relaxed_in": "vdW-DF3-opt2", "starting_structure": "a measured one from the Crystallography Open Database", "before_relaxation": {"space_group": "Pnma", "cell": {"a": 11.12, "b": 6.57, "c": 5.19}, "sites": [["Cd", "4a", 0, 0, 0], ["Cd", "4c", 0.221, 0.25, 0.478], ["Ge", "4c", 0.4, 0.25, 0.93], ["O", "4c", 0.041, 0.25, 0.706], ["O", "4c", 0.4, 0.25, 0.254], ["O", "8d", 0.164, 0.528, 0.276]]}}, "values": {"volume_Å3_per_atom": 13.87, "density_g_per_cm3": 6.18, "formation_energy_eV_per_atom": -1.5, "band_gap_eV": 1.08, "least_direct_gap_eV": 1.08, "magnetic_order": "none"}, "measured": ["Measured at an unlisted temperature: a = 11.120 Å, b = 6.570 Å and c = 5.190 Å (Kristallografiya 17, 217, 1972; COD 1525661). The relaxed volume is 2.4% larger. In the measured cell, the relaxed fractional coordinates put every atom within 0.09 Å of its measured place."], "notes_on_the_results": {"notes": ["Relaxed Cd₂GeO₄: space group Pnma, 28 atoms in the primitive cell, 13.87 Å³ per atom, 6.18 g/cm³", "Neighbours: Cd1 has 6 O (2 at 2.30, 2 at 2.32 and 2 at 2.37 Å) [CdO₆ octahedron, angles 73 to 107°]. Cd2 has 6 O at 2.25 to 2.44 Å [CdO₆ octahedron, angles 70 to 113°]. Ge has 4 O (1 at 1.76, 2 at 1.79 and 1 at 1.81 Å) [GeO₄ tetrahedron, angles 101 to 118°]. O1 has 1 Ge at 1.81 Å and 3 Cd (1 at 2.25 and 2 at 2.30 Å). O2 has 1 Ge at 1.76 Å and 3 Cd (2 at 2.32 and 1 at 2.36 Å). O3 has 1 Ge at 1.79 Å and 3 Cd (1 at 2.28, 1 at 2.37 and 1 at 2.44 Å). The shortest Cd–Ge distance is 3.02 Å and Cd–Cd 3.30 Å.", "Formation energy: −1.500 eV per atom, from hcp Cd (space group P6_3/mmc), Ge (space group Fd-3m) and O₂ molecules.", "Magnetism: no moments survive from a start with parallel spins.", "Band gap (vdW-DF3-opt2): 1.08 eV, direct, at Γ."]}, "run_times": {"this_calculation": ["The learned potential PET-MAD, first guess at the structure, which DFT may not use (28 atoms): 11 s on 4 vCPUs (AMD EPYC).", "VASP, vdW-DF3-opt2 single point, 2 runs (28 atoms): 2.5 min (48 k-points) and 3.3 min (18 k-points, spin-polarised, light settings) on 32 vCPUs.", "The learned potential PET-OMat, finite-difference Hessian to precondition DFT's relaxation (28 atoms): 15 s on 4 vCPUs (AMD EPYC).", "VASP, vdW-DF3-opt2 relaxation (28 atoms, 18 k-points, 3 steps): 6.2 min on 32 vCPUs (Intel Xeon).", "VASP, vdW-DF3-opt2 single point with band energies (28 atoms, 24 k-points, bands at 58 k-points): 5.8 min on 32 vCPUs (Intel Xeon).", "Together these used 9.5 vCPU-hours."]}}